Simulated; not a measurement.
{"formula": "XeF2", "space_group": "I4/mmm", "property": "spin–orbit splittings at the band edges", "method": {"name": "r²SCAN with spin–orbit coupling", "program": "dft", "known_error": "In our tests on 11 semiconductors with no atom heavier than tellurium, r²SCAN's split-off energies were typically 5% under the measured ones (in Carrier and Wei, arXiv:cond-mat/0403409), while its gaps are usually too narrow, and its spin splittings have had only one test against measurement (Sakano et al., arXiv:1205.3005)."}, "notes": ["The bands, and so the gap, were made self-consistent with spin–orbit coupling, with no atom moved.", "The crystal has an inversion, which with time reversal keeps every level twofold, so no band's spins are split.", "Coordinates of k are in the reciprocal axes of the conventional cell.", "The remaining notes are on the crystal's structure and ground state.", "In a crystal of molecules, the gap in r²SCAN+rVV10 was typically 35 to 45% narrower than by G₀W₀ in our tests.", "With spin–orbit coupling a gap in r²SCAN+rVV10 is usually too narrow, so it needn't be nearer the real one than the gap without."], "values": {"r²SCAN_gap_without_the_coupling_eV": 3.09, "r²SCAN_gap_with_the_coupling_eV": 2.8, "valence_top_at": "zone-boundary point k = (0, 0, 1)", "conduction_bottom_at": "near k = (0, 0, 0.78)", "valence_spin_splitting_meV": 0, "valence_spin_splitting_coefficient_α_eV_Å": 0, "conduction_spin_splitting_meV": 0, "conduction_spin_splitting_coefficient_α_eV_Å": 0}, "structure": {"cell": {"a": 4.147, "c": 7.029}, "sites": [["Xe", "2a", 0, 0, 0], ["F", "4e", 0, 0, 0.2865]], "relaxed_in": "r²SCAN+rVV10", "starting_structure": "a measured one from the Crystallography Open Database"}, "ground_state": {"method": "r²SCAN+rVV10", "program": "dft", "energy_above_hull_meV_per_atom": 0, "magnetic_order": "none"}, "notes_on_the_results": {"notes": ["Without the coupling, neither edge is a threefold level that lies clear of the other bands, so no split-off energy is given.", "The remaining notes are on the crystal's structure and ground state.", "Its volume ends 7% smaller than in the measured structure from which it began. The calculation leaves out thermal and zero-point expansion.", "An estimate puts this formula's other structure higher. It rests on a stored DFT result in the DFT code's r²SCAN, shifted by a fit to the scale of the DFT code's r²SCAN+rVV10. Only the shift depends on a structure that a learned potential relaxed."]}, "run_times": {"this_property": ["r²SCAN single point, 2 runs (3 atoms): 2 s (144 k-points) and 6 s (600 k-points) on 4 vCPUs (AMD EPYC).", "r²SCAN single point with band energies, 2 runs (3 atoms, 144 k-points): 5 s (bands at 9 k-points) and 6 s (bands at 91 k-points) on 4 vCPUs (AMD EPYC).", "r²SCAN+SOC single point with band energies (3 atoms, 144 k-points, with a search for the band edges over many further k-points): 7 s on 4 vCPUs (AMD EPYC).", "Together these used 1.7 vCPU-minutes."]}}